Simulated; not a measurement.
{"formula": "InSb", "space_group": "F-43m", "property": "the elastic constants, and the bulk, shear and Young's moduli, in HSE06", "method": {"name": "small strains in HSE06, starting from the crystal as relaxed in HSE06", "program": "dft", "run_in": "HSE06", "as_run": ["The DFT code strained the relaxed crystal in HSE06. Its stresses are corrected for a coarse k-mesh by runs of r²SCAN. r²SCAN has next to no gap there, so that correction is rough."], "in_general": "The crystal is relaxed in HSE06, with D3 dispersion if its ground state is in HSE06+D3 or has layers, chains or molecules, and strained slightly along each independent direction, in its magnetic order. Each cell's atoms are relaxed on a coarse k-mesh, and r²SCAN's change of stress on a fine one corrects for that, except in magnetic, correlated or nearly gapless insulators. The moduli are Hill's means at 0 K. The DFT code relaxes the crystal and each strained cell's atoms, and gives the stresses. Our own scripts combine them and fit the constants."}, "caution": "Some of these results are doubtful; see the notes after them.", "values": {"bulk_modulus_in_HSE06_in_GPa": 44, "shear_modulus_in_HSE06_in_GPa": 24, "Young's_modulus_in_HSE06_in_GPa": 60}, "structure": {"cell": {"a": 6.547}, "sites": [["In", "4a", 0, 0, 0], ["Sb", "4c", 0.25, 0.25, 0.25]], "relaxed_in": "HSE06", "starting_structure": "a measured one from the Crystallography Open Database"}, "notes_on_the_results": {"notes": ["The DFT code strained the relaxed crystal in HSE06. Its stresses are corrected for a coarse k-mesh by runs of r²SCAN. r²SCAN has next to no gap there, so that correction is rough.", "Elastic constants in GPa (atoms relaxed under strains of about 2%): C₁₁ = 65.1, C₁₂ = 33.1, C₄₄ = 30.7.", "A polycrystal, by Hill's mean: bulk modulus 43.8 GPa, shear modulus 23.6 GPa, Young's modulus 60.1 GPa, Poisson's ratio 0.27.", "With 1,000 k-points on the coarse mesh in place of 729, the bulk and shear moduli are 43.8 and 23.6 GPa, and single strains' stiffnesses move by up to 1%.", "Held at the hybrid's lattice and not its own, and with its atoms relaxed, r²SCAN gives a bulk modulus of 44.4 GPa and a shear modulus of 22.6 GPa."], "on_the_method": {"caveats": ["With 1,000 k-points on the coarse mesh in place of 729, the bulk and shear moduli are 43.8 and 23.6 GPa, and single strains' stiffnesses move by up to 1%."]}}, "run_times": {"this_calculation": ["r²SCAN relaxation in a fixed cell for the elastic constants (2 atoms, 18×18×18 k-mesh, 1 step): 10 s on 4 vCPUs (Intel Xeon).", "r²SCAN relaxation in a fixed cell for the elastic constants, 2 runs (2 atoms, 18×18×18 k-mesh, 3 steps): 40 to 43 s each on 16 vCPUs (Intel Xeon).", "HSE06 relaxation in a fixed cell for the elastic constants, 2 runs (2 atoms, 9×9×9 k-mesh, 3 steps): 2.6 to 9.1 min each on 16 vCPUs (Intel Xeon).", "r²SCAN single point for the elastic constants, 6 runs (2 atoms): from 5 s (9×9×9 k-mesh) to 28 s (18×18×18 k-mesh) on 4 vCPUs (Intel Xeon), summing to 84 s.", "HSE06 single point for the elastic constants, 2 runs (2 atoms, 10×10×10 k-mesh): 78 to 84 s each on 16 vCPUs.", "Together these used 4.3 vCPU-hours."]}}